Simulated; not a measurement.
{"formula": "Ni7Ga", "space_group": "Fm-3m", "property": "relaxed structure and formation energy", "method": {"name": "r²SCAN", "program": "dft", "known_error": "On magnetic metals in our tests, it missed measured formation enthalpies by 0.08 eV per atom and volumes by 2% on average. Its competing phases and elements may have used any of our builds. Put on one zero, their energies agreed within 0.13 meV per atom in nine of ten, but about one magnetic run in fifty ended in another state."}, "notes": ["A learned potential took the relaxation's first steps, and DFT finished it. No distortion of lower symmetry was looked for, except any that an order of spins or orbitals brings, so the crystal may be unstable against one.", "The hull is built from a list of measured and predicted phases of these elements, in the same method. Most of those were relaxed by a learned potential and then loosely by DFT, which in a few left the potential's cell as it was.", "In our tests the cohesive energies of 22 transition metals missed by 0.4 eV per atom on average, and a compound carries its elements' errors in proportion.", "The states at the Fermi level are averaged over about 0.1 eV.", "A label such as Ni1 counts that element's sites, in the structure's order.", "The formation energy is relative to ferromagnetic fcc Ni and α-Ga.", "Our list of phases has no other structure of this formula, so none was compared.", "r²SCAN can give a metal moments that are too large, or that the real one lacks, and can choose the wrong order."], "values": {"formation_energy_eV_per_atom": -0.122, "energy_above_hull_meV_per_atom": 17, "cohesive_energy_eV_per_atom": 4.55, "band_gap_eV": 0.0, "states_at_fermi_level_per_eV_per_atom": 1.05, "unenhanced_sommerfeld_coefficient_mJ_per_K2_per_mol_of_atoms": 2.48, "density_g_per_cm3": 9.23, "volume_Å3_per_atom": 10.81, "magnetic_order": "ferromagnetic", "kind_of_order_is_decided_in_this_method": true, "net_moment_μB_per_formula_unit": 4.04, "dimensions_of_bonding": 3, "is_polar": false, "nearest_neighbours_Å": {"Ni–Ga": 2.48, "Ni–Ni": 2.48}, "neighbours": {"Ni1": "12 Ni at 2.48 Å [cuboctahedron]", "Ni2": "10 Ni at 2.48 Å and 2 Ga at 2.48 Å [cuboctahedron]", "Ga": "12 Ni at 2.48 Å [cuboctahedron]"}, "lowest_mixture_of_other_formulas": [{"formula": "Ni3Ga", "space_group": "Pm-3m", "share_of_atoms": 0.5, "formation_energy_eV_per_atom": -0.278, "structure_is_from": "the Materials Project"}, {"formula": "Ni", "share_of_atoms": 0.5}], "energy_above_that_mixture_meV_per_atom": 17}, "structure": {"cell": {"a": 7.019}, "sites": [["Ni", "4a", 0, 0, 0], ["Ni", "24d", 0, 0.25, 0.25], ["Ga", "4b", 0.5, 0.5, 0.5]], "relaxed_in": "r²SCAN", "before_relaxation": {"source": "a calculated one from the Alexandria database", "space_group": "Fm-3m", "cell": {"a": 7.098}, "sites": [["Ni", "4a", 0, 0, 0], ["Ni", "24d", 0, 0.25, 0.25], ["Ga", "4b", 0.5, 0.5, 0.5]]}}, "notes_on_the_results": {"notes": ["The relaxed crystal is itself among the listed phases, one from Alexandria."]}, "run_times": {"relaxation_and_ground_state": ["The learned potential PET-OMat, first guess at the structure, which DFT may not use (8 atoms): 10 s on 4 vCPUs (AMD EPYC).", "r²SCAN single point, 10 runs: from 7 s (8 atoms, 8×8×8 k-mesh, light settings) to 51 s (16 atoms, 256 k-points, spin-polarised, light settings) on 4 vCPUs (AMD EPYC), summing to 3.0 min.", "r²SCAN single point, 3 runs (16 atoms, 256 k-points, spin-polarised, light settings): 13 to 20 s each on 16 vCPUs, summing to 53 s.", "r²SCAN relaxation (8 atoms, 432 k-points, spin-polarised, 5 steps): 17 s on 4 vCPUs (AMD EPYC).", "r²SCAN relaxation, 3 runs (16 atoms, spin-polarised, 4 steps): from 18 s (256 k-points) to 27 s (500 k-points) on 16 vCPUs (AMD EPYC), summing to 72 s.", "r²SCAN single point with band energies (8 atoms, 1,024 k-points, bands at 96 k-points, spin-polarised): 31 s on 4 vCPUs (AMD EPYC).", "Together these used 49 vCPU-minutes."]}}